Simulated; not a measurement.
{"formula": "SrP2", "space_group": "P2_1/c", "property": "spin–orbit splittings at the band edges", "method": {"name": "r²SCAN with spin–orbit coupling", "program": "dft", "known_error": "In our tests on 11 semiconductors with no atom heavier than tellurium, r²SCAN's split-off energies were typically 5% under the measured ones (in Carrier and Wei, arXiv:cond-mat/0403409), while its gaps are usually too narrow, and its spin splittings have had only one test against measurement (Sakano et al., arXiv:1205.3005)."}, "notes": ["The bands, and so the gap, were made self-consistent with spin–orbit coupling, with no atom moved.", "The crystal has an inversion, which with time reversal keeps every level twofold, so no band's spins are split.", "Coordinates of k are in the reciprocal axes of the conventional cell."], "values": {"r²SCAN_gap_without_the_coupling_eV": 1.05, "r²SCAN_gap_with_the_coupling_eV": 1.04, "valence_top_at": "near k = (0.34, 0, 0.11)", "conduction_bottom_at": "Γ", "valence_spin_splitting_meV": 0, "valence_spin_splitting_coefficient_α_eV_Å": 0, "conduction_spin_splitting_meV": 0, "conduction_spin_splitting_coefficient_α_eV_Å": 0}, "measured": ["Measured: band gap 1.3 eV (UV-vis spectroscopy)."], "structure": {"cell": {"a": 6.153, "b": 11.945, "c": 7.502, "beta": 126.83}, "sites": [["Sr", "2a", 0, 0, 0], ["Sr", "4e", 0.2907, 0.1667, 0.687], ["P", "4e", 0.1607, 0.6932, 0.3324], ["P", "4e", 0.2915, 0.6318, 0.9346], ["P", "4e", 0.4307, 0.6017, 0.2829]], "relaxed_in": "r²SCAN", "starting_structure": "a calculated one from the Materials Project"}, "ground_state": {"method": "r²SCAN", "program": "dft", "energy_above_hull_meV_per_atom": 0, "magnetic_order": "none"}, "notes_on_the_results": {"notes": ["Without the coupling, neither edge is a threefold level that lies clear of the other bands, so no split-off energy is given.", "The remaining notes are on the crystal's structure and ground state.", "At its size, the gap in r²SCAN is typically 20 to 40% too narrow, by our tests, and can be under half the real one."]}, "run_times": {"this_property": ["r²SCAN+SOC single point with band energies (18 atoms, 20 k-points, with a search for the band edges): 5.9 min on 16 vCPUs (AMD EPYC)."]}}